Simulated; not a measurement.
{"formula": "In12GeBi3", "space_group": "P4/mmm", "property": "plasma frequency and Fermi velocity", "method": {"name": "r²SCAN", "program": "The DFT code and BoltzTraP2 26.3.1", "known_error": "In our tests on 28 metals, its plasma frequencies missed the measured ones by 13% in the median and were mostly too high, most of all in the magnets Fe and FeSn, at 1.7 and 2.6 times the measured."}, "notes": ["BoltzTraP2 interpolated the bands from 16302 irreducible k-points. The sums over the Fermi surface are at 300 K, without spin–orbit coupling. The plasma frequency is Drude's, unscreened. All electrons are taken to have one mean free path λ, which isn't calculated. Correlations that make electrons heavier are left out."], "values": {"plasma_frequency_eV": 7.19, "rms_fermi_velocity_1e5_m_per_s": 11.0, "resistivity_times_mean_free_path_1e-16_ohm_m2": 11.1, "lowest_plasma_frequency_eV": 7.09, "highest_plasma_frequency_eV": 7.38, "resistivity_times_mean_free_path_along_best_axis_1e-16_ohm_m2": 11.1, "resistivity_times_mean_free_path_along_worst_axis_1e-16_ohm_m2": 11.2}, "structure": {"cell": {"a": 5.015, "c": 17.321}, "sites": [["In", "1a", 0, 0, 0], ["In", "1b", 0, 0, 0.5], ["In", "2g", 0, 0, 0.2437], ["In", "4i", 0, 0.5, 0.1121], ["In", "4i", 0, 0.5, 0.3708], ["Ge", "1c", 0.5, 0.5, 0], ["Bi", "1d", 0.5, 0.5, 0.5], ["Bi", "2h", 0.5, 0.5, 0.2397]], "relaxed_in": "r²SCAN", "starting_structure": "a calculated one from the Alexandria database"}, "ground_state": {"method": "r²SCAN", "program": "dft", "energy_above_hull_meV_per_atom": 106, "magnetic_order": "none"}, "notes_on_the_results": {"notes": ["The plasma frequency is 7.09 eV in the ab plane and 7.38 along c, with a root mean square of 7.19. On their own k-mesh, these sums have 0.44 states per eV and atom at the Fermi level.", "The resistivity times λ is 11.1 × 10⁻¹⁶ Ω m² in the ab plane and 11.2 along c, with a harmonic mean of 11.1."]}, "run_times": {"this_property": ["r²SCAN single point with band energies, 29 runs (16 atoms, 128 k-points): from 11 s (bands at 30 k-points) to 5.1 min (bands at 1,482 k-points) on 16 vCPUs (Intel Xeon), summing to 67 min.", "BoltzTraP2, band interpolation and Boltzmann transport, 6 runs (16 atoms): from 5 s (8 bands, 30 irreducible k-points) to 43 s (9 bands, 2,210 irreducible k-points) on 4 vCPUs (AMD EPYC), summing to 91 s.", "BoltzTraP2, band interpolation and Boltzmann transport, 2 runs (16 atoms, 9 bands): 2.8 min (5,832 irreducible k-points) and 22 min (16,302 irreducible k-points) on 32 vCPUs (Intel Xeon).", "Together these used 31 vCPU-hours."]}}